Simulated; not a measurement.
{"formula": "RbPu2Br6", "space_group": "P-31m", "property": "band gap", "method": {"name": "HSE06, without phonons or spin–orbit coupling", "program": "dft", "known_error": "We have no test on such magnets, and in our tests on four magnetic dioxides of actinides HSE06 missed the measured gap by 0.3 eV on average."}, "notes": ["Whether the gap is direct is judged in the zone of the magnetic cell, which is twice as large as the crystal's primitive cell and folds its bands.", "Spin–orbit coupling, which is left out, splits a partly filled f shell, and may change this gap markedly.", "The remaining notes are on the crystal's structure and ground state.", "A partly filled 5f shell has several states in r²SCAN, and a calculation can end in one that is up to 0.1 eV per atom above the lowest, with another gap and another ranking of the magnetic orders. In our tests, r²SCAN put plutonium's dihalides, Pu₂Cl₅ and Pu₂Br₅ 50 to 150 meV per atom below mixtures of the metal and the trihalide. That is doubtful, since a study of the phase diagram of Pu and PuCl₃ found no lower chloride (Los Alamos report LADC-5728).", "r²SCAN puts the filled 5f levels of plutonium too high and the empty ones too low, so the real gap may be much wider than r²SCAN's, as it was by 1.5 to 2 eV in our tests of three dioxides.", "r²SCAN+rVV10 can choose the wrong magnetic order, or give one to a crystal that really has none."], "caution": "The crystal's structure or ground state is in some doubt; see the notes after the results.", "structure": {"cell": {"a": 7.62, "c": 7.018}, "sites": [["Rb", "1a", 0, 0, 0], ["Pu", "2d", "1/3", "2/3", 0.5], ["Br", "6k", 0.3748, 0, 0.2578]], "relaxed_in": "r²SCAN+rVV10", "starting_structure": "a calculated one from the Alexandria database"}, "values": {"band_gap_eV": 0.65, "gap_type": "direct", "least_direct_gap_eV": 0.65, "band_gap_with_spin_orbit_eV": null}, "ground_state": {"method": "r²SCAN+rVV10", "program": "dft", "energy_above_hull_meV_per_atom": 28, "band_gap_eV": 0.3, "band_gap_with_spin_orbit_eV": 0.27, "magnetic_order": "antiferromagnetic", "kind_of_order_is_decided_in_this_method": false}, "notes_on_the_results": {"notes": ["HSE06 with spin–orbit coupling isn't set up here for magnets. The change that the coupling makes in r²SCAN+rVV10 would leave a gap of 0.63 eV, but what it does to this partly filled shell there needn't hold in HSE06.", "The remaining notes are on the crystal's structure and ground state.", "The ground state's moments on plutonium are the spins alone, without the orbital moments that spin–orbit coupling brings. The real moments on plutonium, and their order, may be quite different, or they may vanish.", "The magnetic order is undecided, since the states that were compared may fill their orbitals differently.", "In its magnetic order, a distortion strains the crystal by up to 2.3% and shifts atoms by up to 0.07 Å, which is averaged out in the structure that is given."]}, "run_times": {"this_property": ["HSE06 single point with band energies, 3 runs (18 atoms, 12 k-points, spin-polarised): from 5.3 min (bands at 7 k-points) to 31 min (bands at 6 k-points) on 32 vCPUs, summing to 45 min.", "PBEsol+U single point, 2 runs (18 atoms, 4 k-points, spin-polarised): 41 to 79 s each on 4 vCPUs (Intel Xeon).", "PBEsol+U search for the lowest filling of the orbitals (18 atoms, 4 k-points, spin-polarised, light settings): 8.1 min on 4 vCPUs (Intel Xeon).", "Together these used 25 vCPU-hours."]}}